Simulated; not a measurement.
{"formula": "Mn3Rh4Si", "space_group": "I4/mmm", "property": "electric field gradients and quadrupole couplings", "method": {"name": "r²SCAN", "program": "dft", "known_error": "In our tests on 74 crystals, none a known magnet or with a U, 83 quadrupole couplings lay typically 10% from the measured ones, but small ones can be far off, and in four salts with nearly degenerate d orbitals Fe's Mössbauer splittings were mostly 1.6 to 3 times too large."}, "notes": ["The gradients are for atoms at rest. Vzz is the tensor's principal value of largest size. A coupling is the size of eQVzz/h, for the isotope's tabulated quadrupole moment Q (Stone, IAEA, INDC(NDS)-0833, 2021). A site's number counts its element's sites in the structure's order.", "The gradients are those of the magnetic state, whose order, uneven filling of the orbitals or slight distortion can give a site a gradient or an asymmetry that the structure's symmetry forbids. Where it makes a site's atoms differ, the largest is given. An NQR line leaves out the hyperfine field of that order, which would split it.", "The remaining notes are on the crystal's structure and ground state.", "r²SCAN can give a metal moments that are too large, or that the real one lacks, and can choose the wrong order.", "r²SCAN's large moments on Mn made several metals' volumes over 5% too large in our tests."], "caution": "Some of these results are doubtful; see the notes after them.", "structure": {"cell": {"a": 4.231, "c": 12.078}, "sites": [["Mn", "2a", 0, 0, 0], ["Mn", "4e", 0, 0, 0.2496], ["Rh", "8g", 0, 0.5, 0.1197], ["Si", "2b", 0, 0, 0.5]], "relaxed_in": "r²SCAN", "starting_structure": "a calculated one from the Alexandria database"}, "values": {"sites": {"Mn1": {"Vzz_1e21_V_per_m2": -2.17, "asymmetry": 0.0, "Vzz_axis": "along c", "isotope": "55Mn", "quadrupole_coupling_size_MHz": 17.3, "highest_NQR_line_MHz": 5.2}, "Mn2": {"Vzz_1e21_V_per_m2": 1.35, "asymmetry": 0.0, "Vzz_axis": "along c", "isotope": "55Mn", "quadrupole_coupling_size_MHz": 10.8, "highest_NQR_line_MHz": 3.24}, "Rh": {"Vzz_1e21_V_per_m2": 0.5, "asymmetry": 0.91}, "Si": {"Vzz_1e21_V_per_m2": 0.16, "asymmetry": 0.0}}}, "ground_state": {"method": "r²SCAN", "program": "dft", "energy_above_hull_meV_per_atom": 0, "magnetic_order": "ferromagnetic"}, "notes_on_the_results": {"notes": ["By Löwdin's projections, Mn1's d orbitals hold 5.54 electrons, and dxy + dx²−y² − (dxz + dyz)/2 − dz² is −0.06, with z along the axis of Vzz; Mn2's d orbitals hold 5.51 electrons, and dxy + dx²−y² − (dxz + dyz)/2 − dz² is +0.03, with z along the axis of Vzz. These counts move charge from anions to cations, so they compare only between sites with like neighbours, and to about 0.03 electron. A positive imbalance makes Vzz more positive, but uneven p orbitals, which aren't counted, often outweigh it.", "At Rh and Si, a coarser mesh of k-points may change the gradient by up to a quarter, or by 0.04 × 10²¹ V/m² where it is small.", "Where the asymmetry is near 1, Vzz's sign and axis say little."]}, "run_times": {"this_property": ["r²SCAN single point with electric field gradients, 2 runs (8 atoms, spin-polarised): 33 s (1,728 k-points) and 76 s (4,000 k-points) on 16 vCPUs (AMD EPYC).", "r²SCAN single point (8 atoms, 800 k-points, spin-polarised): 67 s on 4 vCPUs (AMD EPYC).", "Together these used 34 vCPU-minutes."]}}